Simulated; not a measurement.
{"formula": "In5ICl4", "space_group": "C2/m", "property": "spin–orbit splittings at the band edges", "method": {"name": "r²SCAN with spin–orbit coupling", "program": "dft", "known_error": "In our tests on 11 semiconductors with no atom heavier than tellurium, r²SCAN's split-off energies were typically 5% under the measured ones (in Carrier and Wei, arXiv:cond-mat/0403409), while its gaps are usually too narrow, and its spin splittings have had only one test against measurement (Sakano et al., arXiv:1205.3005)."}, "notes": ["The bands, and so the gap, were made self-consistent with spin–orbit coupling, with no atom moved.", "The crystal has an inversion, which with time reversal keeps every level twofold, so no band's spins are split.", "Coordinates of k are in the reciprocal axes of the conventional cell."], "caution": "The crystal's structure or ground state is in some doubt; see the notes after the results.", "structure": {"cell": {"a": 13.623, "b": 4.485, "c": 11.074, "beta": 115.56}, "sites": [["In", "2a", 0, 0, 0], ["In", "4i", 0.199, 0, 0.8538], ["In", "4i", 0.351, 0, 0.5771], ["I", "2c", 0, 0, 0.5], ["Cl", "4i", 0.222, 0, 0.2512], ["Cl", "4i", 0.4688, 0, 0.1753]], "relaxed_in": "r²SCAN+rVV10", "starting_structure": "a calculated one from the Alexandria database"}, "values": {"r²SCAN_gap_without_the_coupling_eV": 1.08, "r²SCAN_gap_with_the_coupling_eV": 1.05, "valence_top_at": "zone-boundary point k = (0, 0, 0.5)", "conduction_bottom_at": "zone-boundary point k = (0, 0, 0.5)", "valence_spin_splitting_meV": 0, "valence_spin_splitting_coefficient_α_eV_Å": 0, "conduction_spin_splitting_meV": 0, "conduction_spin_splitting_coefficient_α_eV_Å": 0}, "ground_state": {"method": "r²SCAN+rVV10", "program": "dft", "energy_above_hull_meV_per_atom": 58, "magnetic_order": "none"}, "notes_on_the_results": {"notes": ["Without the coupling, neither edge is a threefold level that lies clear of the other bands, so no split-off energy is given.", "The remaining notes are on the crystal's structure and ground state.", "The crystal's relaxation moved far from the starting structure.", "At its size, the gap in r²SCAN+rVV10 is typically 20 to 40% too narrow, by our tests, and can be under half the real one."]}, "run_times": {"this_property": ["r²SCAN single point, 2 runs (10 atoms): 9 s (30 k-points) and 18 s (135 k-points) on 4 vCPUs (Intel Xeon).", "r²SCAN single point with band energies (10 atoms, 30 k-points, bands at 74 k-points): 7 s on 16 vCPUs (AMD EPYC).", "r²SCAN single point with band energies, 2 runs (10 atoms, 30 k-points): 10 s (bands at 11 k-points) and 14 s (bands at 24 k-points) on 4 vCPUs (Intel Xeon).", "r²SCAN+SOC single point with band energies (10 atoms, 30 k-points, with a search for the band edges over many further k-points): 22 s on 16 vCPUs (Intel Xeon).", "Together these used 11 vCPU-minutes."]}}